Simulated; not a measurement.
{"title": "Al(CH₃)₃(g) → Al(CH₃)₂* + CH₃*, at two bonded surface atoms (bare Ga and bare P) on GaP(110)", "sort": "dissociative adsorption", "process": "epitaxy on GaP from the vapour, or its doping, pretreatment or contamination", "equation": "Al(CH₃)₃(g) → Al(CH₃)₂* + CH₃*", "surface": "GaP(110): unreconstructed, and the face of cleavage rather than the usual one of growth. It is clean. The site is two bonded surface atoms (Ga and P), which are bare. In the equation, * marks a group on the surface.", "molecules": ["trimethylaluminium"], "series": [{"series": "dissociative adsorption, as the crystal changes (reaction: Al(CH₃)₃(g) → Al(CH₃)₂* + CH₃*; face: (110); cover of the other sites: none; site: two bonded surface atoms)", "what_changes": "the crystal", "here": "GaP, at two bonded surface atoms (bare Ga and bare P)"}, {"series": "dissociative adsorption, as the face changes (reaction: Al(CH₃)₃(g) → Al(CH₃)₂* + CH₃*; crystal: GaP; cover of the other sites: none)", "what_changes": "the face", "here": "(110), at two bonded surface atoms (bare Ga and bare P)"}, {"series": "dissociative adsorption, as the reaction changes (crystal: GaP; face: (110); cover of the other sites: none; at two bonded surface atoms (bare Ga and bare P))", "what_changes": "the reaction", "here": "Al(CH₃)₃(g) → Al(CH₃)₂* + CH₃*"}], "method": {"slab": "The slab has 5 atomic layers, and was built at the bulk's r²SCAN+rVV10 lattice constants. Its lowest layer is held, as is the underside's ending of H. The top's reconstruction and cover were chosen, and weren't tested against others. For this record DFT relaxed all but the 24 held atoms of the slab's 72 (Ga₃₀P₃₀H₁₂), in a periodic cell of 11.53 by 10.87 Å at 90° (1.25 nm²) that is 27.5 Å high. Any DFT that went into making the slab beforehand, as for its lattice constants, was done in our DFT code, another plane-wave PAW code.", "dft": "Plane-wave PAW DFT in VASP 6.6.1, with a cutoff of 500 eV, a 2×2 mesh of k-points shifted from Γ by 0.5 and 0.5 of a step, Gaussian smearing of 0.02 eV and a dipole correction. Each gas is one molecule in a box, at the same cutoff. The PAW datasets are VASP's Al, C_GW_new, Ga_d, H_GW and P_h, whose projectors are applied in real space on slabs. Structures were converged on r²SCAN+rVV10's own forces, to 0.03 eV/Å unless a doubt says otherwise, by our optimiser, in which a learned potential only chooses the next point. Each energy is then a single point from a fresh start, with its total moment held at a whole number. Where a closed shell on a slab had orbitals that polarise easily, or a narrow gap, a start with opposed moments was tried too, and a triplet if that won, if the gap was narrow or, in r²SCAN+rVV10, if one atom had filled and empty levels close together. A molecule with a small gap was tried at other total moments. Other methods began from r²SCAN+rVV10's moments, and on a slab kept an open shell's total. The lowest state is given, and that search can miss a lower one. The values in HSE06-D3(BJ), rev-vdW-DF2 and RPBE are such single points on r²SCAN+rVV10's structures, and not those methods' own minima or saddles. RPBE has no dispersion term, so can put a state that dispersion binds, as it does a large adsorbed molecule, far too high. Short launches in RPBE start each run, seed its spins, and print the charges of r²SCAN+rVV10's orbitals, which they then hold still. Their energies and forces, of which VASP can warn, aren't used.", "search": "Paths were searched with the potential PET-MAD (PET-MAD-S 1.6, learned from r²SCAN without spin), with D3(BJ) added. From 2 choices of reacting atoms it relaxed 102 poses with the bonds half made, tried to climb from 17 of them to saddles, and drove the bonds from 10 other starts, and found 8 paths, repeats included. The choices were of these sorts: Al(CH₃)₂ goes to the Ga atom and CH₃ to the P atom; Al(CH₃)₂ goes to the P atom and CH₃ to the Ga atom. 3 of the lowest paths were then tried in DFT. The record gives one that runs downhill from the gas if there is one, and otherwise the lowest, preferring those without side reactions. Each saddle has a negative curvature in DFT, and was followed down on both sides. A lower path, or another reaction altogether, may exist. Any barrier between the gas and the path's start wasn't searched for in DFT.", "zero_point_terms": "They are harmonic, from the vibrations of 19 atoms at and around the reacting bonds, with all the others held. Each is for r²SCAN+rVV10's own states, and needn't suit a method whose value is between others. DFT's are from central differences of 0.03 Å, which soften the turning of an X–H, so that a free H₂'s or HF's reads up to about 200i cm⁻¹. "}, "known_errors": ["This sort of step missed our check against measurements. Against 3 measured activation energies of hydrides' and HCl's sticking on Si(001) and Ge(001), with zero-point terms added and the lowest of our mechanisms for each, r²SCAN+rVV10 was off by 0.33 eV on average (98% of their mean size), and too low in each. On the same structures the error was 0.26 eV (77%) in HSE06-D3(BJ), 0.21 eV (62%) in rev-vdW-DF2, 0.19 eV (57%) in RPBE. An apparent activation energy of sticking is only a rough measure of the saddle's energy from the gas. These checks, and any counts of repeated searches, are from calculations in our DFT code, another code. On our DFT code's structures for 81 cases, VASP's barriers and energies differed from that code's by a mean 0.016 eV in r²SCAN+rVV10 (1.4% of their mean size), by 0.009 eV or less in HSE06-D3(BJ) and RPBE (under 1%), and by 0.031 eV in rev-vdW-DF2 (3%). In the 38 quickest of 64 cases that were repeated whole, r²SCAN+rVV10's values differed by a median 0.013 eV (1%). But three of those searches ended with another path or site, and had values up to fourfold, or 1.5 eV, apart.", "In 94 random steps of this kind, a second search with two to four times the tries found a path more than 0.1 eV lower, or one with no barrier, in 6, where barriers averaged 1.0 eV. Six slower ones hadn't ended, and neither search can find a mechanism that wasn't among its routes.", "In our DFT code, a finer k-mesh moved barriers and reaction energies by under 0.01 eV on average (under 1%), and by 0.17 eV at most.", "Energies are electronic ones, extrapolated to no smearing, with no zero-point, thermal or entropy terms and no spin–orbit coupling. They hold for this slab and coverage, and the slab's size wasn't varied for this case."], "reacting_bonds": {"site_and_mechanism": "Al(CH₃)₂ goes to the P atom and CH₃ to the Ga atom", "bonds_to_form": ["Al73–P2", "C74–Ga5"], "bonds_to_break": ["Al73–C74"]}, "outcome": "One saddle was found on the path.", "values": [{"quantity": "barrier", "definition": "The energy of the saddle less that of the adsorbed complex. The path itself starts 0.06 eV above the latter, and no barrier between those two was calculated. In RPBE, another of the path's saddles or minima gives a larger value, which is the one given.", "eV": {"r²SCAN+rVV10": 0.08, "HSE06-D3(BJ)": 0.06, "rev-vdW-DF2": 0.07, "RPBE": -0.08}, "agreement": "The slab's 3 methods with dispersion span 0.02 eV. RPBE, without dispersion, has the opposite sign to r²SCAN+rVV10.", "zero_point_term_to_add_eV": {"r²SCAN+rVV10": 0.02}}, {"quantity": "saddle's energy from the gas", "definition": "The energy of the saddle less that of the reactants apart. It's negative where the saddle lies below the gas's level.", "eV": {"r²SCAN+rVV10": -1.25, "HSE06-D3(BJ)": -1.42, "rev-vdW-DF2": -1.07, "RPBE": -0.17}, "agreement": "The slab's 3 methods with dispersion agree on the sign, and span 0.35 eV, or 28% of r²SCAN+rVV10's value. RPBE, without dispersion, has the same sign as r²SCAN+rVV10.", "zero_point_term_to_add_eV": {"r²SCAN+rVV10": 0.06}}, {"quantity": "reverse barrier", "definition": "The energy of the saddle less that of the path's end.", "eV": {"r²SCAN+rVV10": 0.26, "HSE06-D3(BJ)": 0.31, "rev-vdW-DF2": 0.28, "RPBE": 0.02}, "agreement": "The slab's 3 methods with dispersion span 0.05 eV, or 19% of r²SCAN+rVV10's value.", "zero_point_term_to_add_eV": {"r²SCAN+rVV10": 0.0}}, {"quantity": "largest rise", "definition": "Each method's own largest rise from one state to a later one, between the reactants and the products, among the states that it calculated. In r²SCAN+rVV10 it's from the adsorbed complex to the saddle.", "eV": {"r²SCAN+rVV10": 0.08, "HSE06-D3(BJ)": 0.06, "rev-vdW-DF2": 0.08, "RPBE": 0.0}, "agreement": "The slab's 3 methods with dispersion span 0.02 eV.", "zero_point_term_to_add_eV": {"r²SCAN+rVV10": 0.02}}, {"quantity": "adsorption energy", "definition": "The energy of the adsorbed complex less that of the reactants apart. It's negative where the gas binds, before it reacts. Only places near the reacting sites were searched.", "eV": {"r²SCAN+rVV10": -1.33, "HSE06-D3(BJ)": -1.47, "rev-vdW-DF2": -1.14, "RPBE": -0.07}, "agreement": "The slab's 3 methods with dispersion agree on the sign, and span 0.33 eV, or 25% of r²SCAN+rVV10's value. RPBE, without dispersion, has the same sign as r²SCAN+rVV10.", "zero_point_term_to_add_eV": {"r²SCAN+rVV10": 0.05}}, {"quantity": "reaction energy", "definition": "The energy of the path's end less that of the reactants apart. It's negative where the step releases energy. The product is the minimum in which this path ends, and may not be the lowest.", "eV": {"r²SCAN+rVV10": -1.51, "HSE06-D3(BJ)": -1.73, "rev-vdW-DF2": -1.35, "RPBE": -0.19}, "agreement": "The slab's 3 methods with dispersion agree on the sign, and span 0.38 eV, or 25% of r²SCAN+rVV10's value. RPBE, without dispersion, has the same sign as r²SCAN+rVV10.", "zero_point_term_to_add_eV": {"r²SCAN+rVV10": 0.06}}, {"quantity": "reaction energy to the lowest product found", "definition": "The same equation's energy, to the lowest product of a separate search over sites and conformers, which a learned potential proposed and DFT relaxed. No path to that product was calculated. This case's series take this value. Its route or site, before it relaxed: Al(CH₃)₂ goes to the P atom and CH₃ to the Ga atom. In it P2 is bonded to Ga4, Ga14, Al73 and Ga5; Ga5 is bonded to C74, P3, P17 and P2; Al73 is bonded to C78, C82, P2 and P1; C74 is bonded to H77, H76, H75 and Ga5.", "eV": {"r²SCAN+rVV10": -1.68, "HSE06-D3(BJ)": -1.89, "rev-vdW-DF2": -1.5, "RPBE": -0.53}, "agreement": "The slab's 3 methods with dispersion agree on the sign, and span 0.39 eV, or 23% of r²SCAN+rVV10's value. RPBE, without dispersion, has the same sign as r²SCAN+rVV10."}], "rate_constants": {"about": "log₁₀ of rates in s⁻¹ over one saddle at one site, by harmonic transition-state theory. Each takes its method's energies, and r²SCAN+rVV10's quantum vibrations of the atoms that the zero-point terms cover, with those under 50 cm⁻¹ raised to that. The spread is that of the methods with dispersion. It isn't the whole error, since tunnelling, other paths, anharmonic motion and the other atoms' entropy are left out. None is given where a barrier is too low for the theory, or from a molecule that the method binds by under 3kT. They haven't been checked against measurements, and aren't rates of growth or etching.", "tables": [{"of": "From the adsorbed complex over the saddle. The molecule can desorb instead, so this doesn't rank gases by how readily they react.", "rates": [{"celsius": 400, "log10_per_second": {"r²SCAN+rVV10": 12.0, "HSE06-D3(BJ)": 12.2, "rev-vdW-DF2": 12.1, "RPBE": null}, "spread_in_decades": 0.2}, {"celsius": 550, "log10_per_second": {"r²SCAN+rVV10": 12.2, "HSE06-D3(BJ)": 12.3, "rev-vdW-DF2": 12.2, "RPBE": null}, "spread_in_decades": 0.1}, {"celsius": 700, "log10_per_second": {"r²SCAN+rVV10": 12.3, "HSE06-D3(BJ)": 12.4, "rev-vdW-DF2": 12.3, "RPBE": null}, "spread_in_decades": 0.1}]}, {"of": "Backwards from the path's end over the saddle.", "rates": [{"celsius": 400, "log10_per_second": {"r²SCAN+rVV10": 10.1, "HSE06-D3(BJ)": 9.7, "rev-vdW-DF2": 10.0, "RPBE": null}, "spread_in_decades": 0.4}, {"celsius": 550, "log10_per_second": {"r²SCAN+rVV10": 10.5, "HSE06-D3(BJ)": 10.2, "rev-vdW-DF2": 10.4, "RPBE": null}, "spread_in_decades": 0.3}, {"celsius": 700, "log10_per_second": {"r²SCAN+rVV10": 10.7, "HSE06-D3(BJ)": 10.5, "rev-vdW-DF2": 10.6, "RPBE": null}, "spread_in_decades": 0.2}]}]}, "notes": ["In the potential, 4 of the 8 paths that were found reached the product with no saddle.", "HSE06-D3(BJ)'s exact exchange is on VASP's coarser grid (PRECFOCK = Fast). "], "states": {"about": "All of these are r²SCAN+rVV10's, unless a key names another method. An atom's number is its place in the cell, and a bonded neighbour is any atom within about 1.3 times the sum of the covalent radii, which at a saddle can be a mere contact. Energies count from the surface before the step, with any arriving gas far away. An imaginary wavenumber is from DFT's curvature along a direction that the optimiser's model gave, so its size is roughly a lower limit. A slab's gap and edges are those of the whole thin slab at its k-points, surface states and underside included, so they aren't the material's own. Those points omit Γ, so they can overstate even the slab's gap, and serve only to compare states. Where a molecule has no bound empty level, its LUMO is a state of its box. The dipole is the whole cell's, and is positive where its positive end is on top. Bader's charges are from VASP's smooth valence density, in basins that critic2 found, and in tests lay up to 0.23 e from those of our DFT code (about 6% of Si's, and 10% of H's). ", "in_order": [{"state": "the surface before the step", "is": "a minimum", "bonded_neighbours_Å": {"P2": "Ga5 2.31, Ga4 2.31, Ga14 2.37", "Ga5": "P2 2.31, P3 2.31, P17 2.32"}, "bader_charges_e": {"P2": -0.76, "Ga5": 0.8}, "gap_eV": {"r²SCAN+rVV10": 1.87, "HSE06-D3(BJ)": 2.34}, "band_edges_from_the_vacuum_eV": {"r²SCAN+rVV10": {"highest_filled": -5.79, "lowest_empty": -3.92}, "HSE06-D3(BJ)": {"highest_filled": -6.03, "lowest_empty": -3.69}}, "dipole_e_Å": -0.24}, {"state": "the arriving gas", "is": "a molecule of AlC₃H₉", "lengths_Å": {"Al73–C74": 1.95}, "bonded_neighbours_Å": {"Al73": "C82 1.95, C74 1.95, C78 1.95", "C74": "H76 1.09, H77 1.09, H75 1.10, Al73 1.95"}, "bader_charges_e": {"Al73": 2.25, "C74": -0.7}, "homo_lumo_gap_eV": {"r²SCAN+rVV10": 5.74, "HSE06-D3(BJ)": 6.4}}, {"state": "the adsorbed complex", "is": "a minimum off the path, the lowest that was found with the gas whole, which may lie at another site", "energy_eV": -1.33, "lengths_Å": {"Al73–C74": 2.01, "Al73–P2": 2.54, "H75–Ga10": 2.14}, "bonded_neighbours_Å": {"P2": "Ga4 2.33, Ga5 2.33, Ga14 2.40, Al73 2.54", "Ga10": "P7 2.32, P8 2.32, P22 2.35", "Al73": "C78 1.96, C74 2.01, C82 2.01, P2 2.54", "C74": "H77 1.09, H76 1.10, H75 1.11, Al73 2.01", "H75": "C74 1.11"}, "bader_charges_e": {"P2": -1.04, "Ga10": 0.87, "Al73": 2.26, "C74": -0.67, "H75": -0.07, "sum over the atoms from the gas": 0.08}, "gap_eV": {"r²SCAN+rVV10": 1.93, "HSE06-D3(BJ)": 2.41}, "dipole_e_Å": -0.22}, {"state": "the path's start", "is": "a minimum", "energy_eV": -1.27, "lengths_Å": {"Al73–P2": 2.41, "C74–Ga5": 2.1, "Al73–C74": 2.26}, "bonded_neighbours_Å": {"P2": "Ga4 2.31, Ga14 2.34, Ga5 2.40, Al73 2.41", "Ga5": "C74 2.10, P17 2.34, P3 2.35, P2 2.40", "Al73": "C78 1.94, C82 1.96, C74 2.26, P2 2.41", "C74": "H77 1.09, H76 1.10, H75 1.10, Ga5 2.10, Al73 2.26"}, "bader_charges_e": {"P2": -1.18, "Ga5": 0.93, "Al73": 2.25, "C74": -0.62, "sum over the atoms from the gas": 0.25}, "gap_eV": {"r²SCAN+rVV10": 1.92, "HSE06-D3(BJ)": 2.4}, "dipole_e_Å": -0.04}, {"state": "the saddle", "is": "a saddle", "energy_eV": -1.25, "lengths_Å": {"Al73–P2": 2.35, "C74–Ga5": 2.02, "Al73–C74": 2.63}, "angles_deg": {"C74–Al73–P2": 89, "Al73–C74–Ga5": 80}, "bonded_neighbours_Å": {"P2": "Ga4 2.31, Ga14 2.35, Ga5 2.41, Al73 2.35", "Ga5": "C74 2.02, P17 2.35, P3 2.36, P2 2.41", "Al73": "C78 1.94, C82 1.95, P2 2.35", "C74": "H77 1.09, H76 1.10, H75 1.10, Ga5 2.02"}, "bader_charges_e": {"P2": -1.24, "Ga5": 0.96, "Al73": 2.23, "C74": -0.52, "sum over the atoms from the gas": 0.32}, "gap_eV": {"r²SCAN+rVV10": 1.9, "HSE06-D3(BJ)": 2.38}, "dipole_e_Å": 0.02}, {"state": "the path's end", "is": "a minimum", "energy_eV": -1.51, "lengths_Å": {"Al73–P2": 2.35, "C74–Ga5": 1.97, "Al73–C74": 4.64}, "bonded_neighbours_Å": {"P2": "Ga4 2.33, Ga14 2.38, Ga5 2.46, Al73 2.35", "Ga5": "C74 1.97, P3 2.36, P17 2.39, P2 2.46", "Al73": "C82 1.95, C78 1.95, P2 2.35", "C74": "H77 1.09, H76 1.09, H75 1.09, Ga5 1.97"}, "bader_charges_e": {"P2": -1.25, "Ga5": 0.99, "Al73": 2.18, "C74": -0.33, "sum over the atoms from the gas": 0.35}, "gap_eV": {"r²SCAN+rVV10": 1.92, "HSE06-D3(BJ)": 2.4}, "dipole_e_Å": 0.07}]}, "structures": {"about": "Positions in Å of the reacting groups and the atoms that hold them, with the vacuum along +z. The slab is periodic in its plane, so two bonded atoms may be printed a cell apart. The minima and saddles are r²SCAN+rVV10's.", "the path's start": "P2 3.82 1.22 14.96; P3 7.67 1.13 15.16; Ga4 1.84 2.33 14.55; Ga5 5.81 2.55 14.90; Ga14 3.87 -0.14 13.04; P17 5.77 4.02 13.08; Al73 4.30 1.96 17.19; C74 5.75 3.63 16.70; H75 5.96 3.26 17.72; H76 6.71 4.10 16.45; H77 5.02 4.44 16.75; C78 5.22 0.69 18.33; H79 5.48 1.13 19.31; H80 4.59 -0.18 18.53; H81 6.14 0.32 17.88; C82 2.76 3.07 17.69; H83 2.51 3.83 16.94; H84 1.86 2.46 17.87; H85 2.96 3.62 18.62", "the saddle": "P2 3.84 1.29 14.90; P3 7.67 1.13 15.15; Ga4 1.82 2.35 14.52; Ga5 5.84 2.62 14.98; Ga14 3.86 -0.15 13.04; P17 5.78 4.01 13.08; Al73 4.11 1.51 17.22; C74 5.73 3.54 16.78; H75 5.80 2.92 17.69; H76 6.66 4.11 16.80; H77 4.90 4.25 16.88; C78 5.20 0.20 18.17; H79 5.50 0.55 19.16; H80 4.62 -0.72 18.32; H81 6.10 -0.06 17.61; C82 2.72 2.66 17.96; H83 2.50 3.52 17.31; H84 1.78 2.10 18.09; H85 3.00 3.06 18.94", "the path's end": "P2 3.87 1.27 14.96; P3 7.70 1.13 15.17; Ga4 1.81 2.28 14.56; Ga5 5.90 2.65 15.10; Ga14 3.85 -0.08 13.00; P17 5.77 3.97 13.12; Al73 3.76 -0.56 16.43; C74 5.70 3.64 16.79; H75 5.73 2.93 17.62; H76 6.52 4.35 16.91; H77 4.76 4.19 16.83; C78 5.47 -1.21 17.11; H79 5.79 -0.55 17.93; H80 5.40 -2.22 17.52; H81 6.30 -1.16 16.40; C82 2.07 -1.25 17.10; H83 1.70 -0.57 17.89; H84 1.24 -1.28 16.38; H85 2.19 -2.24 17.56"}, "run_times": ["relaxations with the learned potential PET-MAD and D3(BJ) (72 atoms): 32 s on 8 vCPUs (AMD EPYC).", "search for the step's paths with the learned potential PET-MAD and D3(BJ) (85 atoms): 1,801 s on 16 vCPUs (Intel Xeon).", "r²SCAN+rVV10 relaxation in VASP, with the learned potential PET-MAD choosing the steps, 6 runs (72 to 85 atoms): 730 to 4,297 s each on 32 vCPUs (AMD EPYC, Intel Xeon).", "r²SCAN+rVV10 single point in VASP, after a rough start in RPBE, 9 runs (72 to 85 atoms): 380 to 1,235 s each on 32 vCPUs (AMD EPYC, Intel Xeon).", "r²SCAN+rVV10 relaxation of a molecule in VASP, with the learned potential PET-MAD choosing the steps (13 atoms): 961 s on 8 vCPUs (Intel Xeon).", "r²SCAN+rVV10 single point of a molecule in VASP, after a rough start in RPBE (13 atoms): 158 s on 8 vCPUs (AMD EPYC).", "r²SCAN+rVV10 search for saddles and their ends in VASP, with the learned potential PET-MAD choosing the steps (85 atoms): 11,618 s on 32 vCPUs (Intel Xeon).", "rev-vdW-DF2 single point of a molecule in VASP, after a rough start in RPBE (13 atoms): 60 s on 8 vCPUs (Intel Xeon).", "RPBE single point of a molecule in VASP, after a rough start in RPBE (13 atoms): 38 s on 8 vCPUs (AMD EPYC).", "HSE06-D3(BJ) single point of a molecule in VASP, after a rough start in RPBE (13 atoms): 53 s on 8 vCPUs (Intel Xeon).", "rev-vdW-DF2 single point in VASP, after a rough start in RPBE, 6 runs (72 to 85 atoms): 265 to 436 s each on 32 vCPUs (AMD EPYC, Intel Xeon).", "RPBE single point in VASP, after a rough start in RPBE, 6 runs (72 to 85 atoms): 210 to 332 s each on 32 vCPUs (AMD EPYC, Intel Xeon).", "HSE06-D3(BJ) single point in VASP, after a rough start in RPBE, 6 runs (72 to 85 atoms): 1,922 to 7,306 s each on 32 vCPUs (AMD EPYC, Intel Xeon).", "r²SCAN+rVV10 force constants by finite differences in VASP, 5 runs (72 to 85 atoms): 5,580 to 27,424 s each on 32 vCPUs (AMD EPYC, Intel Xeon).", "r²SCAN+rVV10 force constants by finite differences in VASP (13 atoms): 3,105 s on 8 vCPUs (Intel Xeon).", "search for the lowest product with the learned potential PET-MAD and D3(BJ) (85 atoms): 208 s on 16 vCPUs (Intel Xeon)."]}